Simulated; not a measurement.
{"material": "amorphous La₆₁Al₃₉ oxynitride with 15% N", "nominal_atomic_percent": {"Al": 16.28, "La": 25.47, "N": 8.74, "O": 49.51}, "how_its_cells_were_made": "The learned potential PET-MAD-S 1.6 cooled 6 melts of about 103 atoms (starting temperature 3700 to 4100 K) at 81 to 90 K/ps, with its pressure corrected to DFT's, to 45% of their starting temperature, and then to 300 K in a few ps. VASP, in r²SCAN+rVV10 without spin, then relaxed each glass's atoms and volume at 0 K. Springs kept the hot anions from pairing. So fast a quench leaves more disorder than a real glass has, and the composition may really crystallise or unmix.", "cell": "Number 2 of 6. One cell's values scatter about the glass's.", "atoms_in_the_cell": {"Al": 17, "La": 26, "N": 9, "O": 51}, "structure": {"method": "A learned potential's quench, last relaxed in r²SCAN+rVV10 by our DFT code.", "cubic_cell_side_angstrom": 11.646, "positions_angstrom": {"Al": [[8.88, 11.17, 4.25], [1.87, 8.49, 3.14], [7.54, 3.75, 0.11], [7.6, 6.31, 1.9], [6.73, 8.89, 3.86], [4.84, 5.11, 0.5], [0.52, 9.67, 9.24], [2.94, 3.5, 9.98], [8.34, 9.26, 6.26], [8.55, 4.75, 4.51], [8.24, 9.16, 0.66], [0.57, 2.14, 0.52], [8.73, 0.37, 7.47], [1.02, 4.67, 7.62], [3.6, 0.67, 7.83], [5.69, 4.68, 9.41], [8.69, 9.62, 9.25]], "La": [[8.09, 6.39, 10.35], [10.47, 7.11, 7.55], [6.57, 6.23, 6.77], [11.24, 8.01, 0.2], [3.6, 11.3, 4.74], [2.92, 7.13, 10.09], [11.25, 4.58, 10.66], [0.7, 2.79, 4.43], [0.37, 11.06, 2.34], [6.43, 0.28, 1.87], [5.62, 9.22, 9.07], [4.6, 8.62, 1.55], [2.95, 11.07, 11.0], [0.02, 10.49, 6.11], [3.31, 2.07, 2.04], [9.46, 2.74, 2.23], [9.25, 3.75, 7.2], [4.96, 5.46, 3.75], [3.78, 3.7, 6.42], [2.68, 7.59, 6.22], [1.87, 5.52, 1.95], [10.06, 0.18, 10.77], [9.89, 7.62, 3.83], [6.37, 1.59, 9.05], [6.76, 1.83, 5.26], [0.63, 1.72, 8.42]], "N": [[10.09, 8.73, 5.87], [6.63, 5.25, 0.77], [6.83, 4.31, 5.0], [0.3, 7.72, 2.58], [7.8, 1.96, 7.39], [8.23, 11.07, 5.97], [8.15, 11.38, 9.18], [4.31, 5.89, 5.89], [11.18, 4.08, 8.41]], "O": [[9.28, 5.92, 5.62], [4.06, 4.26, 1.8], [6.48, 7.34, 2.9], [3.13, 7.23, 3.3], [5.46, 3.87, 7.93], [5.85, 6.42, 9.32], [1.91, 3.22, 11.35], [7.87, 8.79, 10.58], [1.12, 6.21, 11.57], [1.84, 9.46, 4.66], [2.21, 0.16, 6.91], [1.44, 3.27, 6.59], [8.07, 8.63, 7.94], [3.88, 6.57, 0.53], [9.74, 3.38, 4.57], [4.26, 9.05, 10.88], [9.22, 4.3, 0.17], [10.64, 11.39, 4.12], [7.04, 3.75, 10.07], [4.51, 0.64, 0.6], [2.61, 3.85, 4.02], [4.51, 11.33, 8.97], [8.3, 9.64, 3.46], [8.73, 5.44, 2.92], [4.41, 4.29, 10.6], [8.13, 0.94, 3.44], [1.85, 0.86, 3.71], [1.39, 8.89, 10.55], [9.78, 10.06, 0.72], [6.69, 9.77, 1.12], [10.5, 0.68, 7.46], [11.27, 2.14, 10.63], [8.69, 7.51, 1.15], [0.8, 8.89, 7.72], [7.57, 2.14, 0.79], [4.93, 1.22, 3.55], [4.74, 1.23, 6.59], [2.47, 9.7, 1.94], [3.9, 8.19, 8.08], [8.4, 5.64, 8.2], [2.35, 4.75, 8.84], [3.16, 2.04, 8.95], [5.29, 9.88, 3.65], [10.36, 6.73, 10.08], [10.42, 9.56, 9.53], [7.03, 8.3, 5.49], [0.94, 6.17, 6.76], [1.64, 0.76, 0.83], [0.82, 11.35, 9.68], [0.38, 3.36, 1.91], [10.76, 1.12, 1.29]]}}, "density": {"method": "The volume that VASP's r²SCAN+rVV10 gave after the learned potential's quench.", "known_error": "It was 4% from the measured density (root mean square) in 45 oxide glasses and dense films.", "g_per_cm3": 5.27}, "thermal_conductivity": {"method": "Calculated by the harmonic theory of Allen and Feldman, in r²SCAN+rVV10 without spin, by our plane-wave PAW DFT code. That relaxed the cell's atoms again at its volume, to 0.003 eV/Å, and found its force constants by perturbation theory, at 500 eV and Γ. They were interpolated to 4×4×4 wavevectors, with the long-ranged forces of the Born charges. A mode's diffusivity sums its couplings to the others by the heat flux, and we gave that sum's delta function a Gaussian's standard deviation of 0.98 meV, which is four spacings of the lower half of the modes. The modes have Bose–Einstein statistics, and the structure is frozen at every temperature. Anharmonicity, the long free paths of sound waves, any electrons' heat and a film's interfaces are left out.", "known_error": "It usually reads low, and it failed its check on films. For about 55 bulk oxide glasses at room temperature, it gave a median 0.8 of the measured value, and 0.65 to 1.1 for eight in ten. About a quarter of those were measured as diffusivities, which we multiplied by our own heat capacities. For 19 oxide and nitride films the median was 0.8 too, but that range was 0.5 to 1.6, and it predicted the changes between one laboratory's films no better than assuming none. In–Zn and In–Ga–Zn oxides read 0.45 to 0.75, and no oxide of Hf or Zr could be checked. Other temperatures are nearly unchecked, and the cold values can be much lower still, as Si₃N₄'s was at 100 K.", "at_300_k_w_per_m_k": 0.742, "along_x_y_and_z_at_300_k_w_per_m_k": [0.733, 0.711, 0.781], "by_temperature_w_per_m_k": {"100 K": 0.399, "150 K": 0.537, "200 K": 0.632, "250 K": 0.697, "300 K": 0.742, "400 K": 0.797, "500 K": 0.827, "600 K": 0.845}}, "dielectric_response": {"method": "Perturbation theory in r²SCAN+rVV10 by our DFT code, on a shifted 2×2×2 mesh, with the ions' part from the harmonic modes at Γ. One soft mode can dominate that part in a cell.", "known_error": "These weren't themselves checked against measurements. In 356 oxide cells both constants were a median 2% above those of a method in VASP, whose static constant erred by about 25% against measured oxides. That one was 1.6 to 1.8 times too high for five of nine films with much La or Zr, and only 0.4 to 0.6 of the four highest measured constants, those of Nb₂O₅, SrTa₂O₆, LaLuO₃ and a bismuth borate.", "electronic_dielectric_constant": 4.07, "static_dielectric_constant": 19.6, "mean_born_charges_e": {"Al": 2.58, "La": 3.97, "N": -2.93, "O": -2.37}}, "run_times": ["r²SCAN+rVV10 relaxation, perturbation theory with a field and Allen–Feldman sums in our DFT code (103 atoms): 619 s on 16 vCPUs (AMD EPYC)."]}